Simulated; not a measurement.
{"formula": "K2CrOF5", "space_group": "Cmcm", "property": "lattice thermal conductivity", "of": {"temperature_K": 300}, "method": {"name": "the phonons' Boltzmann equation with three-phonon, four-phonon and isotope scattering but none by spins, and wave-like tunnelling between branches, on forces from r²SCAN+U", "program": "The DFT code, phono3py 4.13 and FourPhonon 1.3, with our own scripts for the force constants", "known_error": "In our tests near 300 K, some in PBEsol, crystals that were too anharmonic for this method or had imaginary modes came out at 0.3 to 4 times the measured value."}, "notes": ["The crystal is taken as perfectly ordered, and any mixing of its elements on one kind of site, as in a solid solution, would usually lower the conductivity, and greatly if their masses differ widely.", "The forces are those of the antiferromagnetic state that was calculated, at 0 K. Heat that the spins carry is left out, and so is their scattering of phonons. That scattering would lower the lattice's part, above all where the spins are disordered. In our test at 300 K, MnF₂, MnO and MnTe, and NiO and Fe₂O₃ with a U, came out at 0.7 to 1.4 times their measured conductivities, but Cr₂O₃ at 3.4 times.", "An element's sites are numbered in the order in which the structure lists them.", "Wavevectors q are in the reciprocal axes of the conventional cell.", "The remaining notes are on the crystal's structure and ground state.", "In our tests on five chlorides and bromides, the gap in r²SCAN with a U was up to 1.5 eV too narrow. We have tested no fluoride, whose gap may be several eV too narrow.", "r²SCAN+U can choose the wrong magnetic order, or give one to a crystal that really has none."], "caution": "Some of these results are doubtful; see the notes after them.", "values": {"conductivity_W_per_m_K": null}, "structure": {"cell": {"a": 8.482, "b": 7.763, "c": 8.202}, "sites": [["K", "8e", 0.217, 0, 0], ["Cr", "4c", 0, 0.2928, 0.25], ["O", "4c", 0, 0.4945, 0.25], ["F", "4c", 0, 0.0427, 0.25], ["F", "8f", 0, 0.2665, 0.0269], ["F", "8g", 0.2161, 0.265, 0.25]], "relaxed_in": "r²SCAN+U (U = 1 eV on Cr)", "starting_structure": "a calculated one from the Materials Project"}, "ground_state": {"method": "r²SCAN+U", "program": "dft", "energy_above_hull_meV_per_atom": 52, "magnetic_order": "antiferromagnetic", "kind_of_order_is_decided_in_this_method": false}, "notes_on_the_results": {"notes": ["The conductivity isn't settled, since the calculation gives its phonons a mean width of 22.1% of their frequencies, counting none as over 100%, which is too wide for the method, whose limit is 8%. That width may be the method's error, since the crystal has stiff bonds, with phonons up to 1013 cm⁻¹, and where such bonds swing, as in a molecular ion, this method can overstate four-phonon scattering. Without four-phonon scattering, whose calculated rates are unsure once they are so high, the mean width would be 7.9%. The fitted force constants give no imaginary phonon.", "The solution itself came to 0.62 W/(m K), as a mean over directions. That and the figures below may be far off, and count as no values. In our tests, crystals that were too anharmonic mostly came out at 0.4 to 0.9 times their measured conductivities, but CuI at 4 times. The force constants were fitted to the forces in 76 randomly displaced supercells, with Born charges found by perturbation theory with PBEsol+U, on the crystal as relaxed in that, with a U of 2.8 eV on Cr.", "By direction, the solution came to 0.56 W/(m K) along a, 0.66 along b and 0.65 along c.", "The heat capacity is 2.31 MJ/(m³ K). In displacements as large as classical thermal motion's, the cubic forces are 22% of the harmonic ones. The strongest bonds set that figure, which says little of a loosely held atom. Over all the modes, most of which carry little heat, the phonons' widths are on average 22.1% of their frequencies, and would be 7.9% without four-phonon scattering. Four-phonon collisions make 37% of the scattering of those that carry the heat.", "Half of the heat is carried by phonons below 33 cm⁻¹, and nine tenths below 126, in a spectrum that reaches 1013 and whose widest gap runs from 647 to 992. Half is carried by free paths of over 4.4 nm, in modes that hold 0.63% of the heat capacity. Half is carried by phonons that are faster than 1.7 km/s, and half by those that live longer than 2.4 ps. These medians follow whichever modes still carry the heat, so more scattering can raise them.", "By frequency, in steps of 50 cm⁻¹ from zero, the shares of the heat are 79, 9, 3, 1, 0, 1, 1, 0, 1 and 1%, with 4% above 500. By branch, counted from the lowest at each wavevector, the first 6 carry 31, 24, 25, 2, 1 and 1%, and the other 48 together 17%.", "These are the 8 modes with the largest shares of the heat on this mesh of 350 wavevectors, each with its number of equivalent wavevectors, its frequency, speed and lifetime, and their joint share: branch 3 at q = (0, 0, 1/5), ×2, 30 cm⁻¹, 3.5 km/s, 5.7 ps, 5.1%; branch 3 at q = (0, 1/7, 0), ×2, 21 cm⁻¹, 3.3 km/s, 7.5 ps, 3.9%; branch 1 at q = (0, 1/7, 1/5), ×4, 17 cm⁻¹, 1.8 km/s, 11 ps, 3.8%; branch 3 at q = (0, 1/7, 1/5), ×4, 38 cm⁻¹, 3.5 km/s, 2.4 ps, 3.2%; branch 1 at q = (1/5, 1/7, 0), ×4, 16 cm⁻¹, 1.7 km/s, 9.8 ps, 3.0%; branch 3 at q = (1/5, 0, 0), ×2, 26 cm⁻¹, 3.2 km/s, 3.8 ps, 2.6%; branch 3 at q = (1/5, 1/7, 0), ×4, 32 cm⁻¹, 3.0 km/s, 2.5 ps, 2.5%; branch 1 at q = (1/5, 0, 1/5), ×4, 20 cm⁻¹, 1.6 km/s, 6.7 ps, 2.1%. The modes nearest Γ also stand for the longer waves that the mesh misses, so their shares, and those of the lowest frequencies, depend on the mesh. The four-phonon rates are sampled at random, so the lifetime and share of a mode that is scattered mostly that way can be far off.", "It would be 38% higher without four-phonon scattering, the same with one isotope of each element, and the same by relaxation times, which treat every collision as resisting the flow. Tunnelling between modes gives 59% of it, or 0.37 W/(m K), which is left out of the shares of the heat above. Our own correction for the longest sound waves, which phono3py's mesh samples poorly, gives 7% of the conductivity. In grains of 100 nm, whose walls scatter every phonon, it is 0.60 W/(m K), or 97% as much. That includes 0.37 W/(m K) of tunnelling, which was calculated again with the walls' scattering added to the modes' widths. Of the heat in those grains, tunnelling aside, half is carried below 34 cm⁻¹ and nine tenths below 146, and the lowest three branches carry 78%. With tunnelling, the conductivity within such a grain is 0.55 W/(m K) along a, 0.64 along b and 0.63 along c. Tunnelling isn't calculated again for the mean values without four-phonon scattering and with one isotope of each element, but is held at 0.37 W/(m K).", "By the fitted force constants, the lowest optical mode at Γ is 50 cm⁻¹, with 45% of its kinetic energy on F (39% on F3), 40% on O and 14% on Cr; and the lowest mode of the waves that double the cell, at q = (0, 0, 1/2), is 40 cm⁻¹, moving the atoms mostly along a, with 37% of its kinetic energy on F (18% on F3 and 16% on F2), 25% on K, 25% on Cr and 13% on O. Under 40 cm⁻¹ the fit can be off by tens of cm⁻¹, and can hide a weak instability. A mode can be low because its atoms are heavy, so these shares needn't show which atom is held most loosely.", "At 300 K its phonons are strongly damped. Heat then also shifts their frequencies, which is left out, and can change the value by a third or more. The widths and the four-phonon share may be too high, and the conductivity too low, since the crystal has stiff bonds, with phonons up to 1013 cm⁻¹, and where such bonds swing, as in a molecular ion, this method can overstate four-phonon scattering.", "A separate calculation of its harmonic spectrum, by frozen waves, found no imaginary mode at its own wavevectors.", "The remaining notes are on the crystal's structure and ground state.", "The crystal's relaxation began in space group C2/c with 18 atoms in the primitive cell, and ended within 0.03 Å of the higher symmetry of space group Cmcm.", "The magnetic order is undecided, since the lowest states are too close to rank with confidence.", "The gap depends on the order: in r²SCAN+U and on the same k-points, another state, with a net moment of 1.0 μB per formula unit, has a gap that is 0.18 eV narrower."]}, "run_times": {"this_property": ["Drawing of randomly displaced supercells: 2 s on 4 vCPUs (AMD EPYC).", "r²SCAN+U single point, 82 runs (spin-polarised): from 12 s (54 atoms, 4 k-points) to 64 s (90 atoms, 9 k-points) on 16 vCPUs (AMD EPYC), summing to 39 min.", "PBEsol+U single point, 5 runs (18 atoms, spin-polarised): from 14 s (32 k-points, light settings) to 69 s (150 k-points) on 4 vCPUs, summing to 2.3 min.", "PBEsol+U search for the lowest filling of the orbitals, 2 runs (18 atoms, 8 k-points, spin-polarised, light settings): 11 to 22 s each on 4 vCPUs.", "PBEsol+U relaxation (18 atoms, 32 k-points, spin-polarised, 6 steps): 45 s on 4 vCPUs (Intel Xeon).", "PBEsol+U single point with band energies (18 atoms, 150 k-points, bands at 53 k-points, spin-polarised): 26 s on 16 vCPUs (AMD EPYC).", "PBEsol+U single point with band energies (18 atoms, 150 k-points, bands at 4 k-points, spin-polarised): 55 s on 4 vCPUs (Intel Xeon).", "PBEsol+U DFPT permittivity and Born charges with their ground state (18 atoms, 72 k-points, further k-points of its own for the field's response, spin-polarised): 40 s on 16 vCPUs (AMD EPYC).", "phono3py and FourPhonon, phonon Boltzmann transport with three-phonon scattering and randomly sampled four-phonon processes, after a fit of force constants to given forces (18 atoms, 350 three-phonon q-points): 7.4 min on 16 vCPUs (AMD EPYC).", "Together these used 13 vCPU-hours."]}}